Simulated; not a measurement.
{"series": "Se in place of S at the dislocations of ZnS", "what_changes": "the dislocation", "about": "These values are gathered from the members' own records, and the series may have further members that aren't given here. A pair of members is compared in the methods that have both. The methods disagree on it if two put it in opposite orders, each by more than any stated margin, and it's otherwise too close to tell if one is within that margin. Signs are counted likewise. A percentage is null where the mean size is within the margin. Agreement between methods doesn't show that they're right.", "quantities": [{"quantity": "the binding energy at the best place found, with the Fermi level at mid-gap unless a note says otherwise, in eV (positive for attraction)", "methods_and_checks": ["Plane-wave PAW DFT, on periodic arrays of dislocations 1 to 4 nm apart. r²SCAN relaxed the structures, and the other methods are single points. This kind of calculation missed its small check against measurements. In Si, r²SCAN binds neutral O 44% and neutral B 90% more strongly than measured, and neutral Au 53% more weakly, though measurements average over sites. A weaker check of sites, mostly against images of nitride alloys, passed with 9 of 10: in eight cases in GaN, AlN and diamond (four from one experiment) r²SCAN puts the solute on the observed side of the core, as its size alone would, and in GaN it picks the dislocation that gathers more Al, but not the one that gathers more Mg. Binding energies in other hosts, and the charge levels, are unchecked."], "members": [{"member": "30° Shockley partial (S core)", "note": "Its record lists doubts.", "r²SCAN": 0.09, "HSE06": 0.08, "dielectric-dependent r²SCAN hybrid": 0.09}, {"member": "30° Shockley partial (Zn core)", "r²SCAN": 0.1, "HSE06": 0.09, "dielectric-dependent r²SCAN hybrid": 0.1}, {"member": "perfect screw dislocation (shuffle set)", "r²SCAN": 0.1, "HSE06": 0.1, "dielectric-dependent r²SCAN hybrid": 0.1}], "agreement": {"margin": 0.03, "all methods": {"on_each_member's_sign": {"agree": 3, "disagree": 0}, "on_each_pair's_order": {"agree": 0, "disagree": 0, "too_close_to_tell": 3}}, "HSE06 against r²SCAN": {"on_each_member's_sign": {"agree": 3, "disagree": 0}, "on_each_pair's_order": {"agree": 0, "disagree": 0, "too_close_to_tell": 3}, "mean_difference": -0.00667, "mean_absolute_difference_as_percent_of_the_mean_size": 6.9, "mean_absolute_difference_in_changes_between_members_as_percent_of_their_mean_size": null}, "dielectric-dependent r²SCAN hybrid against r²SCAN": {"on_each_member's_sign": {"agree": 3, "disagree": 0}, "on_each_pair's_order": {"agree": 0, "disagree": 0, "too_close_to_tell": 3}, "mean_difference": 0.0, "mean_absolute_difference_as_percent_of_the_mean_size": 0.0, "mean_absolute_difference_in_changes_between_members_as_percent_of_their_mean_size": null}}}]}